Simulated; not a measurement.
{"formula": "RbPbNpCl6", "space_group": "P-31c", "property": "effective masses", "method": {"name": "r²SCAN+rVV10 without spin–orbit coupling or phonons, as the bare bands' conductivity masses, averaged over each edge's carriers at 300 K", "program": "The DFT code and BoltzTraP2 26.3.1"}, "notes": ["A carrier's mass is the harmonic mean over directions.", "The distance to the next band is the least at one k-point, among the states within 0.1 eV of the edge.", "A density-of-states mass is that of one band with both spins which would hold as many carriers.", "The moments are held in their order, which a real crystal may have lost at 300 K. Another order, even of nearly the same energy, can halve or double a heavy mass.", "Values are capped at 50 mₑ. A heavier mass is only rough, and the interpolation's noise can make it far too light.", "In reality an actinide's 5f bands are much changed by spin–orbit coupling and by correlation, which are left out, so the figures for any edge that is made of them are only a rough guide.", "The remaining notes are on the crystal's structure and ground state.", "A partly filled 5f shell has several states in r²SCAN, and a calculation can end in one that is up to 0.1 eV per atom above the lowest, with another gap and another ranking of the magnetic orders.", "The ground state's moments on neptunium are the spins alone, without the orbital moments that spin–orbit coupling brings. The real moments on neptunium, and their order, may be quite different, or they may vanish.", "r²SCAN puts the filled 5f levels of neptunium too high and the empty ones too low, so the real gap may be much wider than r²SCAN's, as it was by 1.5 to 2 eV in our tests of three dioxides.", "With spin–orbit coupling a gap in r²SCAN+rVV10 is usually too narrow, so it needn't be nearer the real one than the gap without.", "r²SCAN+rVV10 can choose the wrong magnetic order, or give one to a crystal that really has none."], "caution": "Some of these results are doubtful; see the notes after them.", "values": {"electron_mass_mₑ": "over 50", "electron_density_of_states_mass_mₑ": 21, "effective_density_of_conduction_states_at_300_K_per_cm3": 2.4e+21, "conduction_bottom_at": "Γ", "distance_to_the_next_conduction_band_of_its_spin_eV": 0.0, "distance_to_the_conduction_bottom_of_the_other_spin_eV": 0.75, "hole_mass_mₑ": "over 50", "hole_masses_by_direction_mₑ": {"in the ab plane": "over 50", "along c": "over 50"}, "hole_density_of_states_mass_mₑ": 20, "effective_density_of_valence_states_at_300_K_per_cm3": 2.3e+21, "valence_top_at": "Γ", "distance_to_the_next_valence_band_of_its_spin_eV": 0.0, "distance_to_the_valence_top_of_the_other_spin_eV": 2.32}, "structure": {"cell": {"a": 7.394, "c": 13.201}, "sites": [["Rb", "2b", 0, 0, 0], ["Pb", "2c", "1/3", "2/3", 0.25], ["Np", "2d", "2/3", "1/3", 0.25], ["Cl", "12i", 0.0144, 0.3804, 0.63]], "relaxed_in": "r²SCAN+rVV10", "starting_structure": "a calculated one from the Alexandria database"}, "ground_state": {"method": "r²SCAN+rVV10", "program": "dft", "energy_above_hull_meV_per_atom": 89, "magnetic_order": "ferromagnetic", "kind_of_order_is_decided_in_this_method": false}, "notes_on_the_results": {"notes": ["Spin–orbit coupling, which is left out, takes much of r²SCAN+rVV10's gap, so the real masses may be far from these, and even several times lighter.", "Electrons, whose edge lies at Γ: 1500 mₑ in all directions. Their density-of-states mass, that of one band with both spins which would hold as many carriers as all their valleys do, is 20.9 mₑ. At the edge's own wavevector, the next band of its spin lies 0.01 eV higher. Among the states within 0.1 eV of the edge, that vertical distance falls to zero. The other spin's edge lies about 0.75 eV higher.", "Holes, whose edge lies at Γ: 1100 mₑ in the ab plane and 300 along c, with a harmonic mean of 580. Their density-of-states mass, that of one band with both spins which would hold as many carriers as all their valleys do, is 20.5 mₑ. At the edge's own wavevector, the next band of its spin lies 0.02 eV lower. Among the states within 0.1 eV of the edge, that vertical distance falls to zero. The other spin's edge lies about 2.32 eV lower.", "The gap of these bands, 1.90 eV, is well under HSE06's, 3.79, so their edges may be other states than the real ones, or have other shapes.", "A check of the slopes at some points suggests that the interpolation makes the holes about 7% too light.", "The remaining notes are on the crystal's structure and ground state.", "The magnetic order is undecided, since the lowest states are too close to rank with confidence. The spins lie 7.4 Å or more apart and hardly couple, so they would be paramagnetic at all but the lowest temperatures."], "on_the_method": {"known_error": "We have no test on magnets or on bands as narrow as its electrons' and holes', whose masses depend strongly on the functional, and whose real carriers often hop as small polarons."}}, "run_times": {"this_property": ["r²SCAN+rVV10 single point with band energies, 4 runs (18 atoms, 75 k-points, spin-polarised): from 29 s (bands at 24 k-points) to 10 min (bands at 320 k-points) on 16 vCPUs, summing to 15 min.", "BoltzTraP2, band interpolation and Boltzmann transport (18 atoms, 14 bands, 24 irreducible k-points): 4 s on 4 vCPUs (Intel Xeon).", "Together these used 4.0 vCPU-hours."]}}